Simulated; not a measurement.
{"formula": "RbK3(O2)3", "space_group": "R-3c", "property": "electric field gradients and quadrupole couplings", "method": {"name": "r²SCAN", "program": "dft", "known_error": "In our tests on 74 crystals, none a known magnet or with a U, 83 quadrupole couplings lay typically 10% from the measured ones, but small ones can be far off, and in four salts with nearly degenerate d orbitals Fe's Mössbauer splittings were mostly 1.6 to 3 times too large."}, "notes": ["The gradients are for atoms at rest. Vzz is the tensor's principal value of largest size. A coupling is the size of eQVzz/h, for the isotope's tabulated quadrupole moment Q (Stone, IAEA, INDC(NDS)-0833, 2021).", "The gradients are those of the magnetic state, whose order, uneven filling of the orbitals or slight distortion can give a site a gradient or an asymmetry that the structure's symmetry forbids. Where it makes a site's atoms differ, the largest is given. An NQR line leaves out the hyperfine field of that order, which would split it.", "The remaining notes are on the crystal's structure and ground state.", "r²SCAN can give a metal moments that are too large, or that the real one lacks, and can choose the wrong order."], "caution": "Some of these results are doubtful; see the notes after them.", "structure": {"cell": {"a": 13.235, "c": 7.859}, "sites": [["Rb", "6b", 0, 0, 0], ["K", "18e", 0.4802, 0, 0.25], ["O", "36f", 0.032, 0.2048, 0.3243]], "relaxed_in": "r²SCAN", "starting_structure": "a calculated one from the Alexandria database"}, "values": {"sites": {"Rb": {"Vzz_1e21_V_per_m2": 4.43, "asymmetry": 0.0, "isotope": "87Rb", "quadrupole_coupling_size_MHz": 14.3, "highest_NQR_line_MHz": 7.15}, "K": {"Vzz_1e21_V_per_m2": -2.4, "asymmetry": 0.52, "Vzz_axis": "along c", "isotope": "39K", "quadrupole_coupling_size_MHz": 3.5, "highest_NQR_line_MHz": 1.82}, "O": {"Vzz_1e21_V_per_m2": 25.3, "asymmetry": 0.67, "isotope": "17O", "quadrupole_coupling_size_MHz": 15.6, "highest_NQR_line_MHz": 4.37}}}, "ground_state": {"method": "r²SCAN", "program": "dft", "energy_above_hull_meV_per_atom": 41, "magnetic_order": "ferromagnetic", "kind_of_order_is_decided_in_this_method": false}, "notes_on_the_results": {"notes": ["At Rb and O, a coarser mesh of k-points may change the gradient by up to a quarter, or by 0.04 × 10²¹ V/m² where it is small.", "The remaining notes are on the crystal's structure and ground state.", "Started from a learned potential's guess instead, DFT relaxes the crystal into another form, with space group C2/c and 19.17 Å³ per atom, which is 15 meV per atom lower, and which the energy above the hull doesn't count.", "The magnetic order is undecided, since the lowest states are too close to rank with confidence.", "The crystal's O₂ or O₃ groups have unpaired electrons, which r²SCAN spreads into a band. The superoxides of K, Rb and Cs are really insulators (Kováčik et al., 2012, arXiv:1206.1423), and this crystal may well be one too."]}, "run_times": {"this_property": ["r²SCAN single point with electric field gradients, 2 runs (20 atoms, spin-polarised): 21 s (256 k-points) and 63 s (8×8×8 k-mesh) on 16 vCPUs."]}}